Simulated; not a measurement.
{"series": "A film of a tetragonal (P4mm) perovskite-type crystal (001), 16 cation planes thick, ending in BO₂ below and AO above, at the polar bulk's lattice, between VN(001) electrodes", "what_changes": "the film", "about": "These values are gathered from the members' own records, and the series may have further members that aren't given here. A pair of members is compared in the methods that have both. The methods disagree on it if two put it in opposite orders, each by more than any stated margin, and it's otherwise too close to tell if one is within that margin. Signs are counted likewise. A percentage is null where the mean size is within the margin. Agreement between methods doesn't show that they're right.", "quantities": [{"quantity": "the electron barrier at the top electrode, with the polarisation pointing towards it, with HSE06's band edges, in eV", "methods_and_checks": ["Each is a shorted, periodic stack at 0 K, relaxed in r²SCAN+rVV10 in VASP from one domain, with interfaces that the learned potential PET-MAD proposed. The other methods are single points on that structure. The electrodes are strained onto the film, by amounts and in cells that can differ between members. An alloy is one ordered arrangement. A stack with an electrode of pure Fe, Co or Ni has collinear spin, and any other has no spin, even if it's magnetic. A barrier is the distance from the Fermi level to the film's band edge, extrapolated to its outermost cations along the straight line of the electrostatic potential at its middle's atoms, whose slope is the field. In a polar (001) fluorite that line is fitted with a tail from each face, which falls to 31% a plane, so its field is the one that the middle would have without the faces' distortions. The values with HSE06's edges are r²SCAN+rVV10's, moved by HSE06's shift of the edge in the film's bulk, so for one bulk their changes are r²SCAN+rVV10's own. These ideal interfaces miss our marks against measured ones, which are rough, oxidised and full of defects. Our 52 barriers with HSE06's edges are a mean of 0.6 eV (28%) off, counting three that we couldn't calculate as wholly wrong, and their changes between electrodes 0.47 eV (94%), with 71% of signs right. In GaN the Fermi level always came out too near the valence band, by up to 1.2 eV. In our own tests, HSE06 in the whole stack differed from its edges alone by a mean of 0.15 eV, and by up to 0.7 (25%). An electrode twice as thick moved two stacks' barriers by up to 0.07 eV (3%), and Quantum ESPRESSO matched VASP's PBEsol barriers to a mean of 0.01 eV (under 1%). Faces of nearly the same energy can have very different barriers, and the search can miss a lower one. Between HfO₂, Hf₀.₅Zr₀.₅O₂ and ZrO₂ on one electrode, beyond the usual shift between those films, 30% of the barriers differed by over 0.25 eV (14% of their mean), and the worst by 2.5 eV, which can reverse the change on switching. So such a difference may come from the face that was found, and not from the film or electrode."]}, {"quantity": "the electron barrier at the top electrode, with the polarisation pointing towards it, in eV", "methods_and_checks": ["Each is a shorted, periodic stack at 0 K, relaxed in r²SCAN+rVV10 in VASP from one domain, with interfaces that the learned potential PET-MAD proposed. The other methods are single points on that structure. The electrodes are strained onto the film, by amounts and in cells that can differ between members. An alloy is one ordered arrangement. A stack with an electrode of pure Fe, Co or Ni has collinear spin, and any other has no spin, even if it's magnetic. A barrier is the distance from the Fermi level to the film's band edge, extrapolated to its outermost cations along the straight line of the electrostatic potential at its middle's atoms, whose slope is the field. In a polar (001) fluorite that line is fitted with a tail from each face, which falls to 31% a plane, so its field is the one that the middle would have without the faces' distortions. These ideal interfaces miss our marks against measured ones, which are rough, oxidised and full of defects. Our 52 barriers with HSE06's edges are a mean of 0.6 eV (28%) off, counting three that we couldn't calculate as wholly wrong, and their changes between electrodes 0.47 eV (94%), with 71% of signs right. In GaN the Fermi level always came out too near the valence band, by up to 1.2 eV. In our own tests, HSE06 in the whole stack differed from its edges alone by a mean of 0.15 eV, and by up to 0.7 (25%). An electrode twice as thick moved two stacks' barriers by up to 0.07 eV (3%), and Quantum ESPRESSO matched VASP's PBEsol barriers to a mean of 0.01 eV (under 1%). Faces of nearly the same energy can have very different barriers, and the search can miss a lower one. Between HfO₂, Hf₀.₅Zr₀.₅O₂ and ZrO₂ on one electrode, beyond the usual shift between those films, 30% of the barriers differed by over 0.25 eV (14% of their mean), and the worst by 2.5 eV, which can reverse the change on switching. So such a difference may come from the face that was found, and not from the film or electrode."], "members": [{"member": "BaTiO₃", "note": "Its cell has 16 Å², with an electrode strained by up to 3%. It has doubts on the k-mesh and spin. ", "PBEsol": -0.08, "LDA": -0.08}, {"member": "PbTiO₃", "note": "Its cell has 15 Å², with an electrode strained by up to 5%. It has doubts on the k-mesh, spin and a barrier that electrons in the film probably pin. ", "r²SCAN+rVV10": -0.1, "PBEsol": -0.12, "LDA": -0.12, "RPBE": -0.11}, {"member": "PbZr₀.₅Ti₀.₅O₃", "note": "Its cell has 32 Å², with an electrode strained by up to 3%. It has no rotation axis, so its faces can slide as they relax. It has doubts on the k-mesh, spin, a barrier that electrons in the film probably pin and a band edge that may pin a lower method. ", "r²SCAN+rVV10": 0.31, "PBEsol": 0.17, "LDA": 0.12}]}, {"quantity": "the electron barrier at the top electrode, with the polarisation pointing away from it, with HSE06's band edges, in eV", "methods_and_checks": ["Each is a shorted, periodic stack at 0 K, relaxed in r²SCAN+rVV10 in VASP from one domain, with interfaces that the learned potential PET-MAD proposed. The other methods are single points on that structure. The electrodes are strained onto the film, by amounts and in cells that can differ between members. An alloy is one ordered arrangement. A stack with an electrode of pure Fe, Co or Ni has collinear spin, and any other has no spin, even if it's magnetic. A barrier is the distance from the Fermi level to the film's band edge, extrapolated to its outermost cations along the straight line of the electrostatic potential at its middle's atoms, whose slope is the field. In a polar (001) fluorite that line is fitted with a tail from each face, which falls to 31% a plane, so its field is the one that the middle would have without the faces' distortions. The values with HSE06's edges are r²SCAN+rVV10's, moved by HSE06's shift of the edge in the film's bulk, so for one bulk their changes are r²SCAN+rVV10's own. These ideal interfaces miss our marks against measured ones, which are rough, oxidised and full of defects. Our 52 barriers with HSE06's edges are a mean of 0.6 eV (28%) off, counting three that we couldn't calculate as wholly wrong, and their changes between electrodes 0.47 eV (94%), with 71% of signs right. In GaN the Fermi level always came out too near the valence band, by up to 1.2 eV. In our own tests, HSE06 in the whole stack differed from its edges alone by a mean of 0.15 eV, and by up to 0.7 (25%). An electrode twice as thick moved two stacks' barriers by up to 0.07 eV (3%), and Quantum ESPRESSO matched VASP's PBEsol barriers to a mean of 0.01 eV (under 1%). Faces of nearly the same energy can have very different barriers, and the search can miss a lower one. Between HfO₂, Hf₀.₅Zr₀.₅O₂ and ZrO₂ on one electrode, beyond the usual shift between those films, 30% of the barriers differed by over 0.25 eV (14% of their mean), and the worst by 2.5 eV, which can reverse the change on switching. So such a difference may come from the face that was found, and not from the film or electrode."]}, {"quantity": "the electron barrier at the top electrode, with the polarisation pointing away from it, in eV", "methods_and_checks": ["Each is a shorted, periodic stack at 0 K, relaxed in r²SCAN+rVV10 in VASP from one domain, with interfaces that the learned potential PET-MAD proposed. The other methods are single points on that structure. The electrodes are strained onto the film, by amounts and in cells that can differ between members. An alloy is one ordered arrangement. A stack with an electrode of pure Fe, Co or Ni has collinear spin, and any other has no spin, even if it's magnetic. A barrier is the distance from the Fermi level to the film's band edge, extrapolated to its outermost cations along the straight line of the electrostatic potential at its middle's atoms, whose slope is the field. In a polar (001) fluorite that line is fitted with a tail from each face, which falls to 31% a plane, so its field is the one that the middle would have without the faces' distortions. These ideal interfaces miss our marks against measured ones, which are rough, oxidised and full of defects. Our 52 barriers with HSE06's edges are a mean of 0.6 eV (28%) off, counting three that we couldn't calculate as wholly wrong, and their changes between electrodes 0.47 eV (94%), with 71% of signs right. In GaN the Fermi level always came out too near the valence band, by up to 1.2 eV. In our own tests, HSE06 in the whole stack differed from its edges alone by a mean of 0.15 eV, and by up to 0.7 (25%). An electrode twice as thick moved two stacks' barriers by up to 0.07 eV (3%), and Quantum ESPRESSO matched VASP's PBEsol barriers to a mean of 0.01 eV (under 1%). Faces of nearly the same energy can have very different barriers, and the search can miss a lower one. Between HfO₂, Hf₀.₅Zr₀.₅O₂ and ZrO₂ on one electrode, beyond the usual shift between those films, 30% of the barriers differed by over 0.25 eV (14% of their mean), and the worst by 2.5 eV, which can reverse the change on switching. So such a difference may come from the face that was found, and not from the film or electrode."], "members": [{"member": "BaTiO₃", "note": "Its cell has 16 Å², with an electrode strained by up to 3%. It has doubts on the k-mesh and spin. ", "r²SCAN+rVV10": -0.46, "PBEsol": -0.49, "LDA": -0.49, "RPBE": -0.47}, {"member": "KNbO₃", "note": "Its cell has 16 Å², with an electrode strained by up to 3%. Polarised upwards: Its polar displacements reverse part of the way across, and point inwards on both sides, so its polarisation and field are only means over two opposed domains. It has doubts on the k-mesh and a rough line-up. ", "r²SCAN+rVV10": -0.49, "PBEsol": -0.52, "LDA": -0.53, "RPBE": -0.5}, {"member": "PbTiO₃", "note": "Its cell has 15 Å², with an electrode strained by up to 5%. It has doubts on the k-mesh, spin and a barrier that electrons in the film probably pin. ", "r²SCAN+rVV10": -0.17, "LDA": -0.19, "RPBE": -0.17}, {"member": "PbZr₀.₅Ti₀.₅O₃", "note": "Its cell has 32 Å², with an electrode strained by up to 3%. It has no rotation axis, so its faces can slide as they relax. It has doubts on the k-mesh, spin, a barrier that electrons in the film probably pin and a band edge that may pin a lower method. ", "r²SCAN+rVV10": 0.0, "PBEsol": -0.01, "RPBE": 0.0}]}, {"quantity": "the upward polarisation in the film's middle, as a share of the bulk's at the same strain, after relaxing from the upward state", "methods_and_checks": ["Each is a shorted, periodic stack at 0 K, relaxed in r²SCAN+rVV10 in VASP from one domain, with interfaces that the learned potential PET-MAD proposed. The other methods are single points on that structure. The electrodes are strained onto the film, by amounts and in cells that can differ between members. An alloy is one ordered arrangement. A stack with an electrode of pure Fe, Co or Ni has collinear spin, and any other has no spin, even if it's magnetic. The barriers' changes on switching also miss our mark. Eight are a mean of 0.7 eV (130%) from measured ones, which is worse than guessing no change. SrRuO₃'s screening length on BaTiO₃ is 2.1 and 3.4 times two measured ones. An electrode twice as thick moved two stacks' changes by 0.05 eV (14 and 10%). Faces of nearly the same energy can have very different barriers, and the search can miss a lower one. Between HfO₂, Hf₀.₅Zr₀.₅O₂ and ZrO₂ on one electrode, beyond the usual shift between those films, 30% of the barriers differed by over 0.25 eV (14% of their mean), and the worst by 2.5 eV, which can reverse the change on switching. So such a difference may come from the face that was found, and not from the film or electrode."], "members": [{"member": "BaTiO₃", "note": "Its cell has 16 Å², with an electrode strained by up to 3%. It has doubts on the k-mesh and spin. ", "r²SCAN+rVV10": 1.01}, {"member": "KNbO₃", "note": "Its cell has 16 Å², with an electrode strained by up to 3%. Polarised upwards: Its polar displacements reverse part of the way across, and point inwards on both sides, so its polarisation and field are only means over two opposed domains. It has doubts on the k-mesh and a rough line-up. ", "r²SCAN+rVV10": -0.09}, {"member": "PbTiO₃", "note": "Its cell has 15 Å², with an electrode strained by up to 5%. It has doubts on the k-mesh, spin and a barrier that electrons in the film probably pin. ", "r²SCAN+rVV10": 0.98}, {"member": "PbZr₀.₅Ti₀.₅O₃", "note": "Its cell has 32 Å², with an electrode strained by up to 3%. It has no rotation axis, so its faces can slide as they relax. It has doubts on the k-mesh, spin, a barrier that electrons in the film probably pin and a band edge that may pin a lower method. ", "r²SCAN+rVV10": 0.98}]}, {"quantity": "the downward polarisation in the film's middle, as a share of the bulk's at the same strain, after relaxing from the downward state", "methods_and_checks": ["Each is a shorted, periodic stack at 0 K, relaxed in r²SCAN+rVV10 in VASP from one domain, with interfaces that the learned potential PET-MAD proposed. The other methods are single points on that structure. The electrodes are strained onto the film, by amounts and in cells that can differ between members. An alloy is one ordered arrangement. A stack with an electrode of pure Fe, Co or Ni has collinear spin, and any other has no spin, even if it's magnetic. The barriers' changes on switching also miss our mark. Eight are a mean of 0.7 eV (130%) from measured ones, which is worse than guessing no change. SrRuO₃'s screening length on BaTiO₃ is 2.1 and 3.4 times two measured ones. An electrode twice as thick moved two stacks' changes by 0.05 eV (14 and 10%). Faces of nearly the same energy can have very different barriers, and the search can miss a lower one. Between HfO₂, Hf₀.₅Zr₀.₅O₂ and ZrO₂ on one electrode, beyond the usual shift between those films, 30% of the barriers differed by over 0.25 eV (14% of their mean), and the worst by 2.5 eV, which can reverse the change on switching. So such a difference may come from the face that was found, and not from the film or electrode."], "members": [{"member": "BaTiO₃", "note": "Its cell has 16 Å², with an electrode strained by up to 3%. It has doubts on the k-mesh and spin. ", "r²SCAN+rVV10": 1.03}, {"member": "KNbO₃", "note": "Its cell has 16 Å², with an electrode strained by up to 3%. Polarised upwards: Its polar displacements reverse part of the way across, and point inwards on both sides, so its polarisation and field are only means over two opposed domains. It has doubts on the k-mesh and a rough line-up. ", "r²SCAN+rVV10": 0.97}, {"member": "PbTiO₃", "note": "Its cell has 15 Å², with an electrode strained by up to 5%. It has doubts on the k-mesh, spin and a barrier that electrons in the film probably pin. ", "r²SCAN+rVV10": 0.98}, {"member": "PbZr₀.₅Ti₀.₅O₃", "note": "Its cell has 32 Å², with an electrode strained by up to 3%. It has no rotation axis, so its faces can slide as they relax. It has doubts on the k-mesh, spin, a barrier that electrons in the film probably pin and a band edge that may pin a lower method. ", "r²SCAN+rVV10": 0.98}]}, {"quantity": "the top electrode's electron barrier with the polarisation pointing away from it, less that with it pointing towards it, in eV", "methods_and_checks": ["Each is a shorted, periodic stack at 0 K, relaxed in r²SCAN+rVV10 in VASP from one domain, with interfaces that the learned potential PET-MAD proposed. The other methods are single points on that structure. The electrodes are strained onto the film, by amounts and in cells that can differ between members. An alloy is one ordered arrangement. A stack with an electrode of pure Fe, Co or Ni has collinear spin, and any other has no spin, even if it's magnetic. A barrier is the distance from the Fermi level to the film's band edge, extrapolated to its outermost cations along the straight line of the electrostatic potential at its middle's atoms, whose slope is the field. In a polar (001) fluorite that line is fitted with a tail from each face, which falls to 31% a plane, so its field is the one that the middle would have without the faces' distortions. A cubic electrode on a perovskite starts from one registry in both polarities, and otherwise each polarity has its own lowest interfaces. A change in their bonding can outweigh the imperfect screening, and reverse the sign. The barriers' changes on switching also miss our mark. Eight are a mean of 0.7 eV (130%) from measured ones, which is worse than guessing no change. SrRuO₃'s screening length on BaTiO₃ is 2.1 and 3.4 times two measured ones. An electrode twice as thick moved two stacks' changes by 0.05 eV (14 and 10%). Faces of nearly the same energy can have very different barriers, and the search can miss a lower one. Between HfO₂, Hf₀.₅Zr₀.₅O₂ and ZrO₂ on one electrode, beyond the usual shift between those films, 30% of the barriers differed by over 0.25 eV (14% of their mean), and the worst by 2.5 eV, which can reverse the change on switching. So such a difference may come from the face that was found, and not from the film or electrode."]}, {"quantity": "the top electrode's effective screening length, in Å", "methods_and_checks": ["Each is a shorted, periodic stack at 0 K, relaxed in r²SCAN+rVV10 in VASP from one domain, with interfaces that the learned potential PET-MAD proposed. The other methods are single points on that structure. The electrodes are strained onto the film, by amounts and in cells that can differ between members. An alloy is one ordered arrangement. A stack with an electrode of pure Fe, Co or Ni has collinear spin, and any other has no spin, even if it's magnetic. A barrier is the distance from the Fermi level to the film's band edge, extrapolated to its outermost cations along the straight line of the electrostatic potential at its middle's atoms, whose slope is the field. In a polar (001) fluorite that line is fitted with a tail from each face, which falls to 31% a plane, so its field is the one that the middle would have without the faces' distortions. The effective screening length is ε₀ times the barrier's change on switching, over the displacement field's. A cubic electrode on a perovskite starts from one registry in both polarities, and otherwise each polarity has its own lowest interfaces. A change in their bonding can outweigh the imperfect screening, and reverse the sign. The barriers' changes on switching also miss our mark. Eight are a mean of 0.7 eV (130%) from measured ones, which is worse than guessing no change. SrRuO₃'s screening length on BaTiO₃ is 2.1 and 3.4 times two measured ones. An electrode twice as thick moved two stacks' changes by 0.05 eV (14 and 10%). Faces of nearly the same energy can have very different barriers, and the search can miss a lower one. Between HfO₂, Hf₀.₅Zr₀.₅O₂ and ZrO₂ on one electrode, beyond the usual shift between those films, 30% of the barriers differed by over 0.25 eV (14% of their mean), and the worst by 2.5 eV, which can reverse the change on switching. So such a difference may come from the face that was found, and not from the film or electrode."]}, {"quantity": "the built-in voltage, as the top's electron barrier less the bottom's at no displacement field, in V", "methods_and_checks": ["Each is a shorted, periodic stack at 0 K, relaxed in r²SCAN+rVV10 in VASP from one domain, with interfaces that the learned potential PET-MAD proposed. The other methods are single points on that structure. The electrodes are strained onto the film, by amounts and in cells that can differ between members. An alloy is one ordered arrangement. A stack with an electrode of pure Fe, Co or Ni has collinear spin, and any other has no spin, even if it's magnetic. A barrier is the distance from the Fermi level to the film's band edge, extrapolated to its outermost cations along the straight line of the electrostatic potential at its middle's atoms, whose slope is the field. In a polar (001) fluorite that line is fitted with a tail from each face, which falls to 31% a plane, so its field is the one that the middle would have without the faces' distortions. The four built-in voltages that we checked against measurements were a mean of 1.3 V (about 190%) off, and two had the wrong sign. Faces of nearly the same energy can have very different barriers, and the search can miss a lower one. Between HfO₂, Hf₀.₅Zr₀.₅O₂ and ZrO₂ on one electrode, beyond the usual shift between those films, 30% of the barriers differed by over 0.25 eV (14% of their mean), and the worst by 2.5 eV, which can reverse the change on switching. So such a difference may come from the face that was found, and not from the film or electrode."], "members": [{"member": "BaTiO₃", "note": "Its cell has 16 Å², with an electrode strained by up to 3%. It has doubts on the k-mesh and spin. "}, {"member": "PbTiO₃", "note": "Its cell has 15 Å², with an electrode strained by up to 5%. It has doubts on the k-mesh, spin and a barrier that electrons in the film probably pin. "}, {"member": "PbZr₀.₅Ti₀.₅O₃", "note": "Its cell has 32 Å², with an electrode strained by up to 3%. It has no rotation axis, so its faces can slide as they relax. It has doubts on the k-mesh, spin, a barrier that electrons in the film probably pin and a band edge that may pin a lower method. "}]}, {"quantity": "the energy polarised upwards less downwards, in J/m²", "methods_and_checks": ["Each is a shorted, periodic stack at 0 K, relaxed in r²SCAN+rVV10 in VASP from one domain, with interfaces that the learned potential PET-MAD proposed. The other methods are single points on that structure. The electrodes are strained onto the film, by amounts and in cells that can differ between members. An alloy is one ordered arrangement. A stack with an electrode of pure Fe, Co or Ni has collinear spin, and any other has no spin, even if it's magnetic. These energies have no measured values to be checked against. Faces of nearly the same energy can have very different barriers, and the search can miss a lower one. Between HfO₂, Hf₀.₅Zr₀.₅O₂ and ZrO₂ on one electrode, beyond the usual shift between those films, 30% of the barriers differed by over 0.25 eV (14% of their mean), and the worst by 2.5 eV, which can reverse the change on switching. So such a difference may come from the face that was found, and not from the film or electrode."]}]}